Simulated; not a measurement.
{"formula": "Ti3O3N2", "space_group": "Cm", "property": "point defect", "of": {"defect": "interstitial N"}, "method": {"name": "HSE06 supercell at one k-point, with the atoms held where r²SCAN left them after a search in PBEsol, and corrected for its size", "program": "VASP 6.6.1, with our DFT code for the band gap and the permittivities, and pydefect 0.10.1 for the correction"}, "notes": ["Charges from +5 to −3 were calculated, in a supercell of 80 atoms whose images lie 9.8 Å apart. There, at one mean-value k-point, away from Γ, VASP relaxed 44 defect structures with PBEsol, and then, with r²SCAN, the best at each charge that the defect held. A relaxation stops, often at its first step in the second functional, once it is predicted to gain under 4 meV more in the first or 8 meV in the second, and that gain is counted. One that runs out of steps may have up to 50 meV left. The size correction (after Kumagai and Oba) uses a static permittivity of 26 to 57 by axis.", "Only its likeliest places were calculated, so a lower one may have been missed. Only the nearest neighbours are listed, so longer bonds may be left out.", "In such a compound of Ti, HSE06's gap may be too wide as well as too narrow, and the levels' depths err with it.", "The remaining notes are on the crystal's structure and ground state.", "The gap in r²SCAN is typically 20 to 30% too narrow, by our tests."], "caution": "Some of these results are doubtful; see the notes after them.", "structure": {"cell": {"a": 9.812, "b": 3.777, "c": 9.899, "beta": 90.57}, "sites": [["Ti", "2a", 0, 0, 0], ["Ti", "2a", 0.0079, 0, 0.3932], ["Ti", "2a", 0.0652, 0, 0.6951], ["Ti", "2a", 0.675, 0, 0.1936], ["Ti", "2a", 0.7204, 0, 0.4966], ["Ti", "2a", 0.73, 0, 0.8882], ["O", "2a", 0.1121, 0, 0.1842], ["O", "2a", 0.5503, 0, 0.0184], ["O", "2a", 0.6155, 0, 0.6898], ["O", "2a", 0.8186, 0, 0.3256], ["O", "2a", 0.909, 0, 0.8215], ["O", "2a", 0.9099, 0, 0.559], ["N", "2a", 0.1694, 0, 0.8663], ["N", "2a", 0.1708, 0, 0.5209], ["N", "2a", 0.5591, 0, 0.3649], ["N", "2a", 0.8192, 0, 0.0599]], "relaxed_in": "r²SCAN", "starting_structure": "a calculated one from the Alexandria database"}, "values": {"host_band_gap_eV": 2.98, "stable_charges": null, "transition_levels": [{"charges": "+5/-1", "above_valence_band_eV": null, "below_conduction_band_eV": null}]}, "ground_state": {"method": "r²SCAN", "program": "our DFT code", "energy_above_hull_meV_per_atom": 36, "magnetic_order": "none"}, "notes_on_the_results": {"notes": ["VASP then ran HSE06 on seven of the defect's structures and on the perfect cell, with the atoms held. Those are the states that were stable in r²SCAN or might become so, and the hybrid hasn't tested any other charge. The valence-band top is the perfect cell's highest level, moved by r²SCAN's step from its k-point to the true top, and the gap of 3.0 eV is HSE06's by our DFT code.", "The study in r²SCAN has these doubts. The closed shell at a charge of +1 came out unstable beside a stable open one, from whose structure it wasn't started. So a lower form or spin of it may have been missed, and its energy and levels aren't settled. That charge may be the lowest in mid-gap, so the energy there isn't settled. The hybrid ran only on its structures, so a level beside a charge of +1 isn't settled here either.", "As the Fermi level rises through the gap, the defect's charge seems to go from +5 to −1. (+5/−1) isn't settled, and came out 1.77 eV above the valence-band top and 1.20 eV below the conduction-band bottom. It takes more than one electron at once (negative U), and there the charge +4 lies 0.49 eV higher, +3 lies 0.20 eV higher, +2 lies 0.38 eV higher, +1 lies 0.54 eV higher and 0 lies 0.04 eV higher.", "Counting from the valence-band top, the study from r²SCAN's energies, in the same gap, has (+5/0) at 1.62 eV; (0/−1) at 1.68 eV. Not all of that study's levels are settled.", "At a charge of −1, it has 1 N at 1.41 Å, and one N atom has moved 0.7 Å away from it. At a charge of +5, it has 2 N at 1.17 Å, and 2 N atoms have moved 0.7 to 0.8 Å towards it.", "At a charge of +5, HSE06 leaves a force of 1.3 eV/Å, net of any in the perfect cell, on an atom, so that state might gain up to some tenths of an eV by relaxing.", "At a charge of +5 the correction for the cell's size is 1.4 eV. It takes the charge as a point, and hasn't been tested here at so high a charge, so what rests on that state is less sure than usual.", "The remaining notes are on the crystal's structure and ground state.", "Another structure of this formula, one from the Materials Project in space group Cm too but with its atoms arranged differently, lies 26 meV per atom below the crystal."], "on_the_method": {"known_error": "This sort of defect wasn't checked systematically, but donors' levels deeper than 0.1 eV were 0.3 eV from measured ones on average, and anion vacancies' 0.5 eV."}}, "run_times": {"this_property": ["Our DFT code, r²SCAN single point (16 atoms, 48 k-points): 12 s on 4 vCPUs (AMD EPYC).", "Our DFT code, HSE06 single point with band energies (16 atoms, 60 k-points, bands at 4 k-points): 2.1 min on 16 vCPUs (AMD EPYC).", "Our DFT code, r²SCAN single point with band energies (16 atoms, 108 k-points, bands at 4 k-points): 21 s on 4 vCPUs (AMD EPYC).", "Our DFT code, r²SCAN DFPT Γ-point phonons, permittivity and Born charges with their ground state (16 atoms, 80 k-points, further k-points of its own for the field's response): 61 s on 16 vCPUs (AMD EPYC).", "pydefect, finite-size charge corrections, 56 runs: 2 to 3 s each on 4 vCPUs, summing to 2.2 min.", "Its runs, timed or not, include those on the perfect crystal, and the semilocal search for the defect's structures."]}}